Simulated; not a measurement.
{"formula": "WFe5Ir6", "space_group": "Immm", "property": "Mössbauer parameters", "of": {"nucleus": "193Ir"}, "method": {"name": "r²SCAN", "program": "dft", "known_error": "These runs use the DFT code's usual PAW data, as the ground state did."}, "notes": ["The hyperfine field rests on the calculated magnetic order, leaves out its orbital and dipolar parts, which can be as large, and isn't given as a value. It has hardly been tested at this nucleus, and may be several times off.", "Spin–orbit coupling is left out, which can move the gradients at and beside W and Ir. In our tests it moved some heavy elements' by next to nothing, and Bi's in Bi₂Se₃ by over half.", "The gradients are those of the magnetic state, whose order, uneven filling of the orbitals or slight distortion can give a site a gradient or an asymmetry that the structure's symmetry forbids.", "The remaining notes are on the crystal's structure and ground state.", "r²SCAN puts the magnetic metals Cr, Fe and Co too low in energy beside many of their compounds, so one that has been made can seem unstable, most of all where that element is among its competing phases.", "r²SCAN can give a metal moments that are too large, or that the real one lacks, and can choose the wrong order."], "caution": "The crystal's structure or ground state is in some doubt; see the notes after the results.", "values": {"sites": {"Ir1": {"isomer_shift_mm_per_s": 0.64, "quadrupole_splitting_mm_per_s": 1.69, "Vzz_1e21_V_per_m2": 10.7, "asymmetry": 0.36, "Vzz_axis": "along b", "contact_hyperfine_field_T": null}, "Ir2": {"isomer_shift_mm_per_s": 0.56, "quadrupole_splitting_mm_per_s": 1.99, "Vzz_1e21_V_per_m2": 12.9, "asymmetry": 0.13, "Vzz_axis": "along b", "contact_hyperfine_field_T": null}}, "mean_isomer_shift_mm_per_s": 0.59}, "structure": {"cell": {"a": 3.94, "b": 7.024, "c": 11.782}, "sites": [["W", "2a", 0, 0, 0], ["Fe", "2d", 0.5, 0, 0.5], ["Fe", "4i", 0, 0, 0.3264], ["Fe", "4j", 0.5, 0, 0.1581], ["Ir", "4h", 0, 0.2394, 0.5], ["Ir", "8l", 0, 0.255, 0.1675]], "relaxed_in": "r²SCAN", "starting_structure": "a calculated one from the Alexandria database"}, "ground_state": {"method": "r²SCAN", "program": "dft", "energy_above_hull_meV_per_atom": 61, "magnetic_order": "antiferromagnetic"}, "notes_on_the_results": {"notes": ["The parameters are for atoms at rest. Velocities are for the γ ray of 73 keV. The splitting has the sign of eQVzz, for the ground level's tabulated quadrupole moment Q of +751 mb (Stone, IAEA, INDC(NDS)-0833, 2021). A site's number counts its element's sites in the structure's order.", "At Ir1 the calculation gives a contact hyperfine field of zero.", "At Ir2 the calculation gives a contact hyperfine field of size 11.8 T.", "By Löwdin's projections in the DFT code, Ir1's d orbitals hold 8.05 electrons, and dxy + dx²−y² − (dxz + dyz)/2 − dz² is −0.02, with z along the axis of Vzz; Ir2's d orbitals hold 8.07 electrons, and dxy + dx²−y² − (dxz + dyz)/2 − dz² is −0.06, with z along the axis of Vzz. These counts move charge from anions to cations, so they compare only between sites with like neighbours, and to about 0.03 electron. A positive imbalance makes Vzz more positive, but uneven p orbitals, which aren't counted, often outweigh it.", "The isomer shift is against Ir metal, from the density at the nucleus by a straight line that is fitted to the measured shifts of 7 sites. So few sites make the known error itself unsure, and five of them are complex ions, which we calculated in salts of our own choice.", "The remaining notes are on the crystal's structure and ground state.", "In its magnetic order, a distortion strains the crystal by up to 0.2% and shifts atoms by up to 0.03 Å, which is averaged out in the structure that is given."]}, "run_times": {"this_property": ["r²SCAN single point with electric field gradients (24 atoms, 567 k-points, spin-polarised): 3.8 min on 16 vCPUs (Intel Xeon).", "r²SCAN single point with electric field gradients on a coarser k-mesh as a check (24 atoms, 294 k-points, spin-polarised): 2.8 min on 16 vCPUs (Intel Xeon).", "r²SCAN single point (24 atoms, 320 k-points, spin-polarised): 3.6 min on 16 vCPUs (Intel Xeon).", "Together these used 2.7 vCPU-hours."]}}